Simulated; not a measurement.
{"material": "Hf₂Ga on AlGaSb₂(110)", "family": "metallic compounds on III–V and II–VI semiconductors", "design": {"semiconductor": "AlGaSb2", "face": "(110)", "contact": "Hf2Ga"}, "name": "Hf₂Ga on AlGaSb₂(110)", "semiconductor": "AlGaSb2", "semiconductor_face": "(110)", "contact": "Hf2Ga", "contact_structure": "relaxed from COD 1524524", "contact_space_group": "I4/mcm", "spin": "none, so any magnetic order is left out", "terminating_element": null, "segregated_element": null, "method": "Periodic cells of alternating semiconductor and contact, each with two interfaces and its own orientation of the contact, which takes the strain. The learned potential PET-MAD chose each cell's endings and arrangement. Our DFT code then relaxed all but the semiconductor's middle in r²SCAN (PAW, 480 eV). A barrier joins r²SCAN's Fermi level to the bulk's HSE06 band edges through the electrostatic potential in that middle, with spin–orbit coupling in the valence edge. It and the interface energy are means of the cell's two interfaces. The interface energy is against the bulk semiconductor and the strained contact, whose strain energy is the learned potential's, at the chemical potentials given, and against the pure element for any added atoms. A relaxation has settled once its forces are under 0.12 eV/Å and the next step promises under 0.03 eV, or once they are under 0.35 eV/Å and two steps have gained under 0.03 eV.", "check_against_measurements": {"summary": "This method failed its comparison with measurements on such contacts. Against 47 published barriers of cleanly laid contacts on III–V crystals, nearly all pure metals and two on an antimony-covered face, it was 0.30 eV off (root mean square), and 0.19 eV too low on average. The difference between two contacts on one crystal was 0.22 eV off, which is worse than the 0.17 eV of predicting none, though the difference between two semiconductors under one metal did beat that. These compounds, the ordered alloys and interface energies are unchecked. So these values are this method's, and aren't known to be a real contact's.", "properties": {}}, "notes": ["every interface is clean and at 0 K; the search lets the outer 3 to 4 Å of each crystal mix, which for a reactive metal can take up most or all of the contact, as that may be only 11 Å thick", "the search is short and can miss the lowest arrangement, and the barriers have no image lowering or band bending", "the k-mesh is shifted to leave out the zone's centre, so states at a band's very edge aren't sampled; a negative barrier means that the Fermi level lies in the band, and its size is rough", "VASP supplied the band edges' small steps from the k-mesh to the true extrema, and the spin–orbit shift", "AlGaSb₂ is an ordered crystal, which stands for the alloy with equal parts", "a parent compound's calculated gap is 0.2 to 0.4 eV too narrow, so this crystal's is probably narrower than the real alloy's"], "caution": "Some of these results are doubtful; see the notes after them.", "electron_barrier_eV": 0.44, "hole_barrier_eV": 0.41, "hse06_band_gap_eV": 0.85, "interface_energy_J_per_m2": 0.66, "values_are": "means over the cells", "cells_without_a_result": 0, "barrier_standard_error_eV": 0.08, "barrier_standard_error_is": "from the 0.14 eV by which such a contact's cells usually scatter", "chemical_potentials_against_the_elements_eV": {"Al": -0.33, "Ga": -0.33, "Sb": -0.17, "Hf": -0.53}, "cells": [{"contact_face": "(100)", "contact_strains_percent": [6.5, -4.6], "area_angstrom2": 107.2, "formula": "Al24Ga53Hf46Sb51", "electron_barrier_eV": 0.47, "hole_barrier_eV": 0.38, "interface_energy_J_per_m2": 0.68, "k_mesh": [4, 2, 1], "largest_force_eV_per_angstrom": 0.077, "relaxation_settled": true, "thickest_mixed_layer_angstrom": 0.8, "contact_atoms": 70, "contact_atoms_over_3.6_angstrom_from_the_semiconductors": 36, "structure_from_the_learned_potential": {"lattice_angstrom": [[8.716, 0.0, 0.0], [0.0, 12.304, 0.0], [-3.827, -3.591, 40.27]], "species": ["Hf", "Hf", "Hf", "Hf", "Hf", "Hf", "Hf", "Hf", "Hf", "Hf", "Hf", "Hf", "Ga", "Ga", "Ga", "Ga", "Ga", "Ga", "Ga", "Ga", "Ga", "Ga", "Sb", "Sb", "Sb", "Al", "Sb", "Sb", "Al", "Sb", "Sb", "Al", "Al", "Sb", "Sb", "Ga", "Ga", "Ga", "Ga", "Sb", "Sb", "Sb", "Al", "Sb", "Al", "Sb", "Al", "Sb", "Al", "Ga", "Sb", "Ga", "Sb", "Ga", "Sb", "Ga", "Sb", "Sb", "Al", "Sb", "Al", "Sb", "Al", "Sb", "Al", "Ga", "Sb", "Ga", "Sb", "Ga", "Sb", "Ga", "Sb", "Sb", "Al", "Sb", "Al", "Sb", "Al", "Sb", "Al", "Ga", "Sb", "Ga", "Sb", "Ga", "Sb", "Ga", "Sb", "Sb", "Al", "Al", "Sb", "Al", "Sb", "Al", "Sb", "Ga", "Sb", "Sb", "Ga", "Ga", "Sb", "Sb", "Ga", "Al", "Sb", "Al", "Al", "Sb", "Al", "Sb", "Sb", "Sb", "Sb", "Ga", "Sb", "Ga", "Ga", "Sb", "Hf", "Hf", "Hf", "Hf", "Ga", "Ga", "Hf", "Hf", "Hf", "Hf", "Hf", "Hf", "Ga", "Ga", "Ga", "Ga", "Ga", "Ga", "Hf", "Hf", "Hf", "Hf", "Hf", "Hf", "Hf", "Hf", "Hf", "Hf", "Hf", "Hf", "Ga", "Ga", "Ga", "Ga", "Ga", "Ga", "Hf", "Hf", "Hf", "Hf", "Hf", "Hf", "Hf", "Hf", "Hf", "Hf", "Hf", "Hf", "Ga", "Ga", "Ga", "Ga", "Ga", "Ga"], "cartesian_positions_angstrom": [[6.395, 7.142, -15.164], [3.139, 7.929, -15.162], [3.533, 11.269, -15.178], [0.233, 12.019, -15.166], [6.028, 3.827, -15.101], [0.585, 3.078, -15.081], [6.011, 9.936, -13.877], [0.602, 9.198, -13.774], [3.166, 1.728, -13.774], [6.406, 0.976, -13.789], [0.22, 5.879, -13.5], [3.52, 5.095, -13.532], [1.842, 11.536, -12.991], [4.759, 7.552, -12.918], [3.38, 9.642, -12.922], [6.218, 5.485, -12.864], [0.311, 1.334, -12.892], [7.625, 3.394, -12.767], [1.554, 3.6, -12.367], [7.913, 11.327, -12.379], [5.122, 3.022, -12.334], [4.609, 11.923, -12.258], [7.295, 7.93, -11.995], [2.21, 7.34, -11.929], [2.26, 1.06, -11.02], [6.53, 3.157, -10.031], [4.34, 4.734, -10.024], [0.017, 4.735, -9.998], [2.183, 9.206, -9.87], [8.702, 10.764, -9.825], [4.407, 10.716, -9.813], [6.6, 9.172, -9.659], [2.195, 3.273, -9.465], [6.533, 1.612, -7.772], [2.181, 7.703, -7.652], [0.032, 6.136, -7.642], [4.332, 6.139, -7.657], [8.671, 0.023, -7.638], [4.399, 12.311, -7.631], [6.537, 7.601, -7.569], [2.178, 1.492, -7.499], [8.716, 10.772, -5.448], [6.537, 9.228, -5.448], [8.716, 4.62, -5.448], [6.537, 3.076, -5.448], [4.358, 10.772, -5.448], [2.179, 9.228, -5.448], [4.358, 4.62, -5.448], [2.179, 3.076, -5.448], [8.716, 0.0, -3.269], [6.537, 7.684, -3.269], [8.716, 6.152, -3.269], [6.537, 1.532, -3.269], [4.358, 0.0, -3.269], [2.179, 7.684, -3.269], [4.358, 6.152, -3.269], [2.179, 1.532, -3.269], [8.716, 10.772, -1.09], [6.537, 9.228, -1.09], [8.716, 4.62, -1.09], [6.537, 3.076, -1.09], [4.358, 10.772, -1.09], [2.179, 9.228, -1.09], [4.358, 4.62, -1.09], [2.179, 3.076, -1.09], [8.716, 0.0, 1.09], [6.537, 7.684, 1.09], [8.716, 6.152, 1.09], [6.537, 1.532, 1.09], [4.358, 0.0, 1.09], [2.179, 7.684, 1.09], [4.358, 6.152, 1.09], [2.179, 1.532, 1.09], [8.716, 10.772, 3.269], [6.537, 9.228, 3.269], [8.716, 4.62, 3.269], [6.537, 3.076, 3.269], [4.358, 10.772, 3.269], [2.179, 9.228, 3.269], [4.358, 4.62, 3.269], [2.179, 3.076, 3.269], [8.716, 0.0, 5.448], [6.537, 7.684, 5.448], [8.716, 6.152, 5.448], [6.537, 1.532, 5.448], [4.358, 0.0, 5.448], [2.179, 7.684, 5.448], [4.358, 6.152, 5.448], [2.179, 1.532, 5.448], [4.333, 10.72, 7.59], [2.187, 3.13, 7.583], [6.51, 3.102, 7.603], [8.698, 4.627, 7.616], [6.54, 9.228, 7.609], [0.027, 10.73, 7.635], [2.182, 9.153, 7.666], [4.362, 4.675, 7.695], [4.26, 0.025, 9.686], [6.505, 1.427, 9.682], [2.128, 1.57, 9.721], [8.683, 6.179, 9.78], [8.713, 12.293, 9.787], [6.556, 7.768, 9.836], [2.206, 7.61, 9.886], [4.45, 6.127, 9.998], [2.278, 3.223, 11.795], [8.628, 4.509, 11.836], [6.574, 9.516, 11.859], [1.939, 9.292, 11.92], [4.257, 10.844, 11.897], [6.603, 2.802, 11.903], [8.706, 11.075, 12.149], [4.589, 4.49, 12.149], [2.163, 6.291, 13.883], [6.719, 8.107, 14.09], [8.168, 5.778, 14.143], [2.348, 1.98, 14.138], [3.854, 12.09, 14.228], [2.691, 9.872, 14.249], [7.275, 1.665, 14.313], [0.687, 11.817, 15.071], [3.981, 4.473, 15.142], [0.692, 8.393, 15.271], [4.154, 7.754, 15.434], [6.118, 12.074, 15.767], [7.297, 3.905, 15.794], [4.028, 1.543, 16.539], [6.588, 6.414, 16.575], [0.758, 2.27, 16.594], [1.15, 5.55, 16.598], [3.658, 10.535, 16.64], [6.967, 9.652, 16.659], [0.92, 10.132, 17.478], [5.308, 3.922, 17.555], [3.873, 5.977, 17.553], [2.37, 8.039, 17.551], [8.222, 12.181, 17.592], [6.722, 1.864, 17.688], [2.232, 0.269, 18.529], [5.117, 8.436, 18.538], [8.056, 4.313, 18.59], [5.447, 11.797, 18.614], [8.403, 7.63, 18.522], [2.577, 3.53, 18.54], [8.382, 1.504, 19.928], [2.554, 9.732, 19.853], [5.493, 5.586, 19.889], [5.12, 2.296, 19.951], [8.009, 10.491, 19.882], [2.238, 6.371, 19.883], [8.216, 5.996, 20.873], [2.391, 1.891, 20.886], [5.29, 10.097, 20.884], [0.965, 3.95, 20.885], [3.827, 12.147, 20.901], [6.758, 8.047, 20.86], [3.697, 4.322, 21.9], [6.58, 0.25, 21.937], [0.773, 8.451, 21.857], [6.928, 3.547, 21.941], [1.097, 11.754, 21.897], [4.03, 7.652, 21.862], [1.144, 5.618, 23.181], [4.04, 1.515, 23.219], [6.95, 9.733, 23.186], [6.567, 6.371, 23.197], [0.736, 2.26, 23.197], [3.674, 10.501, 23.216], [0.955, 10.11, 24.213], [3.866, 5.986, 24.209], [6.752, 1.901, 24.365], [2.419, 8.058, 24.182], [5.284, 3.911, 24.312], [8.211, 12.178, 24.29]]}, "structure_relaxed_in_r2scan": {"lattice_angstrom": [[8.716, 0.0, 0.0], [0.0, 12.304, 0.0], [-3.832, -3.573, 40.272]], "species": ["Hf", "Hf", "Hf", "Hf", "Hf", "Hf", "Hf", "Hf", "Hf", "Hf", "Hf", "Hf", "Ga", "Ga", "Ga", "Ga", "Ga", "Ga", "Ga", "Ga", "Ga", "Ga", "Sb", "Sb", "Sb", "Al", "Sb", "Sb", "Al", "Sb", "Sb", "Al", "Al", "Sb", "Sb", "Ga", "Ga", "Ga", "Ga", "Sb", "Sb", "Sb", "Al", "Sb", "Al", "Sb", "Al", "Sb", "Al", "Ga", "Sb", "Ga", "Sb", "Ga", "Sb", "Ga", "Sb", "Sb", "Al", "Sb", "Al", "Sb", "Al", "Sb", "Al", "Ga", "Sb", "Ga", "Sb", "Ga", "Sb", "Ga", "Sb", "Sb", "Al", "Sb", "Al", "Sb", "Al", "Sb", "Al", "Ga", "Sb", "Ga", "Sb", "Ga", "Sb", "Ga", "Sb", "Sb", "Al", "Al", "Sb", "Al", "Sb", "Al", "Sb", "Ga", "Sb", "Sb", "Ga", "Ga", "Sb", "Sb", "Ga", "Al", "Sb", "Al", "Al", "Sb", "Al", "Sb", "Sb", "Sb", "Sb", "Ga", "Sb", "Ga", "Ga", "Sb", "Hf", "Hf", "Hf", "Hf", "Ga", "Ga", "Hf", "Hf", "Hf", "Hf", "Hf", "Hf", "Ga", "Ga", "Ga", "Ga", "Ga", "Ga", "Hf", "Hf", "Hf", "Hf", "Hf", "Hf", "Hf", "Hf", "Hf", "Hf", "Hf", "Hf", "Ga", "Ga", "Ga", "Ga", "Ga", "Ga", "Hf", "Hf", "Hf", "Hf", "Hf", "Hf", "Hf", "Hf", "Hf", "Hf", "Hf", "Hf", "Ga", "Ga", "Ga", "Ga", "Ga", "Ga"], "cartesian_positions_angstrom": [[6.434, 7.149, -15.102], [3.149, 7.897, -15.143], [3.567, 11.279, -15.168], [0.198, 12.005, -15.141], [6.011, 3.762, -15.07], [0.604, 3.052, -15.063], [6.032, 9.962, -13.85], [0.62, 9.178, -13.771], [3.186, 1.719, -13.8], [6.432, 0.935, -13.8], [0.228, 5.85, -13.467], [3.524, 5.075, -13.558], [1.862, 11.566, -13.003], [4.762, 7.56, -12.906], [3.353, 9.631, -12.923], [6.191, 5.441, -12.827], [0.349, 1.335, -12.856], [7.63, 3.358, -12.741], [1.602, 3.566, -12.405], [7.965, 11.34, -12.371], [5.125, 2.944, -12.361], [4.536, 11.941, -12.313], [7.293, 7.936, -12.035], [2.222, 7.321, -11.926], [2.246, 1.07, -10.954], [6.536, 3.16, -10.021], [4.355, 4.774, -10.031], [0.007, 4.768, -10.005], [2.19, 9.196, -9.861], [8.695, 10.743, -9.827], [4.412, 10.725, -9.856], [6.586, 9.158, -9.663], [2.196, 3.317, -9.474], [6.528, 1.605, -7.763], [2.179, 7.696, -7.639], [0.016, 6.142, -7.645], [4.324, 6.117, -7.663], [8.674, 0.024, -7.641], [4.39, 12.304, -7.645], [6.514, 7.602, -7.561], [2.172, 1.504, -7.513], [8.716, 10.772, -5.448], [6.537, 9.228, -5.448], [8.716, 4.62, -5.448], [6.537, 3.076, -5.448], [4.358, 10.772, -5.448], [2.179, 9.228, -5.448], [4.358, 4.62, -5.448], [2.179, 3.076, -5.448], [8.716, 0.0, -3.269], [6.537, 7.684, -3.269], [8.716, 6.152, -3.269], [6.537, 1.532, -3.269], [4.358, 0.0, -3.269], [2.179, 7.684, -3.269], [4.358, 6.152, -3.269], [2.179, 1.532, -3.269], [8.716, 10.772, -1.09], [6.537, 9.228, -1.09], [8.716, 4.62, -1.09], [6.537, 3.076, -1.09], [4.358, 10.772, -1.09], [2.179, 9.228, -1.09], [4.358, 4.62, -1.09], [2.179, 3.076, -1.09], [8.716, 0.0, 1.09], [6.537, 7.684, 1.09], [8.716, 6.152, 1.09], [6.537, 1.532, 1.09], [4.358, 0.0, 1.09], [2.179, 7.684, 1.09], [4.358, 6.152, 1.09], [2.179, 1.532, 1.09], [8.716, 10.772, 3.269], [6.537, 9.228, 3.269], [8.716, 4.62, 3.269], [6.537, 3.076, 3.269], [4.358, 10.772, 3.269], [2.179, 9.228, 3.269], [4.358, 4.62, 3.269], [2.179, 3.076, 3.269], [8.716, 0.0, 5.448], [6.537, 7.684, 5.448], [8.716, 6.152, 5.448], [6.537, 1.532, 5.448], [4.358, 0.0, 5.448], [2.179, 7.684, 5.448], [4.358, 6.152, 5.448], [2.179, 1.532, 5.448], [4.323, 10.736, 7.591], [2.177, 3.131, 7.589], [6.502, 3.122, 7.595], [8.694, 4.644, 7.615], [6.529, 9.238, 7.608], [0.022, 10.733, 7.614], [2.177, 9.155, 7.673], [4.348, 4.686, 7.682], [4.266, 0.05, 9.678], [6.504, 1.45, 9.649], [2.107, 1.565, 9.719], [8.673, 6.188, 9.782], [8.688, 12.297, 9.749], [6.527, 7.748, 9.818], [2.188, 7.629, 9.912], [4.42, 6.116, 9.978], [2.237, 3.214, 11.802], [8.599, 4.53, 11.85], [6.547, 9.507, 11.825], [1.916, 9.335, 11.954], [4.241, 10.865, 11.881], [6.588, 2.795, 11.892], [8.66, 11.092, 12.077], [4.555, 4.469, 12.115], [2.205, 6.288, 13.926], [6.736, 8.16, 14.115], [8.14, 5.787, 14.155], [2.377, 1.96, 14.152], [3.844, 12.05, 14.242], [2.614, 9.852, 14.322], [7.295, 1.658, 14.304], [0.645, 11.794, 15.035], [4.035, 4.491, 15.115], [0.675, 8.337, 15.319], [4.171, 7.771, 15.46], [6.13, 12.053, 15.748], [7.296, 3.893, 15.794], [4.035, 1.528, 16.546], [6.62, 6.425, 16.584], [0.764, 2.252, 16.626], [1.185, 5.555, 16.6], [3.694, 10.528, 16.666], [6.969, 9.663, 16.692], [0.947, 10.135, 17.473], [5.326, 3.927, 17.572], [3.894, 5.966, 17.557], [2.389, 8.032, 17.578], [8.242, 12.173, 17.6], [6.729, 1.857, 17.701], [2.248, 0.273, 18.55], [5.12, 8.418, 18.579], [8.076, 4.304, 18.602], [5.462, 11.797, 18.639], [8.43, 7.641, 18.534], [2.6, 3.52, 18.569], [8.437, 1.522, 19.936], [2.565, 9.736, 19.86], [5.519, 5.583, 19.898], [5.11, 2.288, 19.954], [8.01, 10.487, 19.882], [2.245, 6.352, 19.9], [8.227, 5.99, 20.891], [2.405, 1.892, 20.927], [5.299, 10.098, 20.904], [0.977, 3.949, 20.911], [3.834, 12.139, 20.923], [6.77, 8.04, 20.883], [3.707, 4.304, 21.909], [6.574, 0.245, 21.924], [0.763, 8.453, 21.853], [6.964, 3.552, 21.946], [1.107, 11.773, 21.903], [4.049, 7.648, 21.862], [1.155, 5.613, 23.202], [4.029, 1.498, 23.257], [6.94, 9.723, 23.206], [6.577, 6.367, 23.229], [0.769, 2.274, 23.245], [3.678, 10.499, 23.222], [0.958, 10.112, 24.193], [3.868, 5.981, 24.206], [6.754, 1.888, 24.375], [2.416, 8.049, 24.157], [5.3, 3.906, 24.307], [8.204, 12.171, 24.268]]}}, {"contact_face": "(101)", "contact_strains_percent": [1.2, -6.7], "area_angstrom2": 107.2, "formula": "Al26Ga56Hf58Sb55", "electron_barrier_eV": 0.42, "hole_barrier_eV": 0.43, "interface_energy_J_per_m2": 0.65, "k_mesh": [4, 4, 1], "largest_force_eV_per_angstrom": 0.055, "relaxation_settled": true, "thickest_mixed_layer_angstrom": 2.1, "contact_atoms": 86, "contact_atoms_over_3.6_angstrom_from_the_semiconductors": 52, "structure_from_the_learned_potential": {"lattice_angstrom": [[8.716, 6.152, 0.0], [-8.716, 6.152, 0.0], [1.603, -3.895, 43.357]], "species": ["Hf", "Hf", "Hf", "Hf", "Ga", "Ga", "Ga", "Ga", "Hf", "Hf", "Hf", "Hf", "Hf", "Hf", "Hf", "Ga", "Hf", "Ga", "Ga", "Hf", "Ga", "Hf", "Hf", "Hf", "Ga", "Sb", "Al", "Al", "Sb", "Hf", "Sb", "Ga", "Ga", "Sb", "Sb", "Sb", "Sb", "Ga", "Sb", "Al", "Al", "Sb", "Sb", "Sb", "Al", "Al", "Sb", "Sb", "Ga", "Ga", "Ga", "Ga", "Sb", "Sb", "Sb", "Al", "Sb", "Al", "Sb", "Al", "Sb", "Al", "Ga", "Sb", "Ga", "Sb", "Ga", "Sb", "Ga", "Sb", "Sb", "Al", "Sb", "Al", "Sb", "Al", "Sb", "Al", "Ga", "Sb", "Ga", "Sb", "Ga", "Sb", "Ga", "Sb", "Sb", "Al", "Sb", "Al", "Sb", "Al", "Sb", "Al", "Ga", "Sb", "Ga", "Sb", "Ga", "Sb", "Ga", "Sb", "Sb", "Sb", "Sb", "Al", "Al", "Al", "Sb", "Al", "Ga", "Sb", "Ga", "Ga", "Sb", "Ga", "Sb", "Sb", "Sb", "Al", "Sb", "Al", "Sb", "Sb", "Al", "Hf", "Sb", "Ga", "Ga", "Ga", "Al", "Sb", "Sb", "Sb", "Ga", "Hf", "Hf", "Hf", "Hf", "Ga", "Ga", "Ga", "Ga", "Hf", "Hf", "Hf", "Hf", "Hf", "Hf", "Hf", "Hf", "Ga", "Ga", "Ga", "Ga", "Hf", "Hf", "Hf", "Hf", "Hf", "Hf", "Hf", "Hf", "Ga", "Ga", "Ga", "Ga", "Hf", "Hf", "Hf", "Hf", "Hf", "Hf", "Hf", "Hf", "Ga", "Ga", "Ga", "Ga", "Hf", "Hf", "Hf", "Hf", "Hf", "Hf", "Hf", "Hf", "Ga", "Ga", "Ga", "Ga", "Hf", "Hf", "Hf", "Hf"], "cartesian_positions_angstrom": [[1.393, 5.49, -17.555], [-5.161, 7.05, -17.411], [-2.991, 2.428, -17.412], [-0.76, 10.144, -17.323], [-1.326, 4.569, -17.116], [3.117, 7.661, -17.023], [-3.421, 9.194, -17.018], [-7.819, 6.109, -16.916], [5.007, 5.718, -16.78], [-1.576, 7.246, -16.72], [0.55, 2.589, -16.705], [2.755, 10.296, -16.668], [3.001, 3.504, -15.504], [-3.524, 5.07, -15.308], [0.909, 8.155, -15.261], [2.594, 6.129, -15.148], [7.412, 6.554, -15.05], [-1.679, 3.029, -15.051], [-3.876, 7.734, -14.88], [0.063, 5.135, -14.855], [0.567, 10.768, -14.718], [-1.954, 9.691, -14.536], [-6.355, 6.757, -14.522], [4.488, 8.184, -14.489], [-1.468, 7.068, -13.98], [4.772, 5.344, -13.883], [0.678, 2.611, -13.819], [-5.815, 4.149, -13.792], [-2.078, 4.546, -12.813], [3.688, 3.02, -12.469], [1.481, 4.931, -12.426], [-4.425, 6.161, -12.388], [-0.972, 11.109, -12.359], [2.152, 8.156, -12.311], [-2.007, 1.461, -12.119], [-2.4, 8.255, -11.854], [-7.094, 7.266, -11.678], [4.267, 6.639, -11.552], [-4.353, 4.717, -9.954], [-2.114, 3.184, -9.948], [2.2, 9.344, -9.884], [0.019, 10.85, -9.816], [4.352, 4.583, -9.777], [0.081, 4.663, -9.763], [2.12, 2.995, -9.747], [-2.076, 9.324, -9.462], [-2.203, 1.608, -7.714], [2.175, 7.762, -7.697], [-4.37, 6.072, -7.662], [-0.027, 0.082, -7.605], [0.05, 6.171, -7.6], [4.332, 6.212, -7.58], [-6.493, 7.648, -7.575], [-2.195, 7.591, -7.523], [-4.358, 4.62, -5.448], [2.179, 9.228, -5.448], [0.0, 10.772, -5.448], [-2.179, 9.228, -5.448], [0.0, 4.62, -5.448], [-2.179, 3.076, -5.448], [4.358, 4.62, -5.448], [2.179, 3.076, -5.448], [-4.358, 6.152, -3.269], [2.179, 7.684, -3.269], [8.716, 6.152, -3.269], [-2.179, 7.684, -3.269], [0.0, 6.152, -3.269], [6.537, 7.684, -3.269], [4.358, 6.152, -3.269], [-6.537, 7.684, -3.269], [-4.358, 4.62, -1.09], [2.179, 9.228, -1.09], [0.0, 10.772, -1.09], [-2.179, 9.228, -1.09], [0.0, 4.62, -1.09], [-2.179, 3.076, -1.09], [4.358, 4.62, -1.09], [2.179, 3.076, -1.09], [-4.358, 6.152, 1.09], [2.179, 7.684, 1.09], [8.716, 6.152, 1.09], [-2.179, 7.684, 1.09], [0.0, 6.152, 1.09], [6.537, 7.684, 1.09], [4.358, 6.152, 1.09], [-6.537, 7.684, 1.09], [-4.358, 4.62, 3.269], [2.179, 9.228, 3.269], [0.0, 10.772, 3.269], [-2.179, 9.228, 3.269], [0.0, 4.62, 3.269], [-2.179, 3.076, 3.269], [4.358, 4.62, 3.269], [2.179, 3.076, 3.269], [-4.358, 6.152, 5.448], [2.179, 7.684, 5.448], [8.716, 6.152, 5.448], [-2.179, 7.684, 5.448], [0.0, 6.152, 5.448], [6.537, 7.684, 5.448], [4.358, 6.152, 5.448], [-6.537, 7.684, 5.448], [-4.319, 4.534, 7.541], [-0.012, 4.611, 7.577], [-0.015, 10.684, 7.584], [2.196, 3.103, 7.581], [-2.251, 9.223, 7.643], [2.198, 9.187, 7.69], [4.338, 4.684, 7.696], [-2.156, 2.989, 7.713], [0.052, 6.39, 9.541], [-6.496, 7.504, 9.589], [-4.3, 6.024, 9.71], [0.007, 12.203, 9.744], [-2.256, 7.704, 9.859], [4.252, 6.249, 9.908], [6.585, 7.624, 9.99], [2.168, 7.928, 10.083], [-0.04, 4.59, 11.445], [2.129, 3.063, 11.528], [-4.333, 4.136, 11.566], [-2.35, 9.462, 11.904], [0.017, 10.705, 11.997], [4.122, 4.756, 12.235], [-1.945, 2.893, 12.356], [2.285, 8.993, 13.049], [0.682, 6.6, 13.315], [7.654, 6.433, 13.6], [0.742, 2.3, 13.644], [-3.095, 5.042, 13.743], [3.328, 2.482, 13.809], [-6.125, 5.767, 14.464], [4.561, 7.723, 14.499], [-1.972, 8.982, 14.562], [0.292, 4.476, 14.992], [2.798, 5.573, 15.21], [-1.583, 2.449, 15.256], [0.46, 10.212, 15.413], [-3.841, 7.038, 15.582], [2.26, 8.295, 15.864], [4.528, 3.658, 15.89], [0.276, 0.564, 15.887], [-1.98, 5.103, 15.933], [6.352, 5.697, 16.134], [-0.222, 7.173, 16.14], [-4.591, 4.068, 16.344], [1.963, 2.663, 16.356], [-6.296, 6.034, 17.638], [4.579, 7.556, 17.62], [-1.962, 9.104, 17.643], [0.21, 4.513, 17.753], [1.968, 6.614, 17.795], [-0.233, 11.23, 17.871], [-2.388, 3.515, 17.892], [-4.569, 8.18, 17.948], [-0.534, 1.583, 18.334], [3.801, 4.677, 18.362], [1.638, 9.283, 18.369], [-2.73, 6.191, 18.4], [1.888, 2.527, 19.62], [-0.271, 7.127, 19.573], [6.25, 5.597, 19.564], [-4.649, 4.048, 19.598], [-4.974, 6.703, 20.064], [1.579, 5.174, 20.084], [-0.617, 9.775, 20.037], [-2.793, 2.08, 20.037], [-3.263, 8.838, 20.44], [3.266, 7.289, 20.399], [-7.638, 5.752, 20.414], [-1.099, 4.214, 20.445], [-0.584, 1.515, 21.737], [-2.743, 6.133, 21.76], [3.785, 4.6, 21.771], [1.609, 9.206, 21.744], [-5.397, 5.182, 22.105], [1.143, 3.652, 22.127], [-1.014, 8.256, 22.112], [5.489, 6.724, 22.103], [-5.705, 7.837, 22.544], [0.849, 6.308, 22.564], [-1.365, 10.912, 22.531], [-3.537, 3.227, 22.543], [-7.663, 5.685, 23.76], [-1.114, 4.156, 23.795], [-3.276, 8.768, 23.78], [3.247, 7.24, 23.841], [2.937, 9.878, 24.226], [0.748, 2.187, 24.191], [-1.374, 6.794, 24.222], [5.118, 5.258, 24.233], [-4.036, 5.836, 24.569], [2.468, 4.329, 24.636], [0.318, 8.931, 24.62], [6.799, 7.399, 24.577]]}, "structure_relaxed_in_r2scan": {"lattice_angstrom": [[8.716, 6.152, 0.0], [-8.716, 6.152, 0.0], [1.564, -3.834, 43.35]], "species": ["Hf", "Hf", "Hf", "Hf", "Ga", "Ga", "Ga", "Ga", "Hf", "Hf", "Hf", "Hf", "Hf", "Hf", "Hf", "Ga", "Hf", "Ga", "Ga", "Hf", "Ga", "Hf", "Hf", "Hf", "Ga", "Sb", "Al", "Al", "Sb", "Hf", "Sb", "Ga", "Ga", "Sb", "Sb", "Sb", "Sb", "Ga", "Sb", "Al", "Al", "Sb", "Sb", "Sb", "Al", "Al", "Sb", "Sb", "Ga", "Ga", "Ga", "Ga", "Sb", "Sb", "Sb", "Al", "Sb", "Al", "Sb", "Al", "Sb", "Al", "Ga", "Sb", "Ga", "Sb", "Ga", "Sb", "Ga", "Sb", "Sb", "Al", "Sb", "Al", "Sb", "Al", "Sb", "Al", "Ga", "Sb", "Ga", "Sb", "Ga", "Sb", "Ga", "Sb", "Sb", "Al", "Sb", "Al", "Sb", "Al", "Sb", "Al", "Ga", "Sb", "Ga", "Sb", "Ga", "Sb", "Ga", "Sb", "Sb", "Sb", "Sb", "Al", "Al", "Al", "Sb", "Al", "Ga", "Sb", "Ga", "Ga", "Sb", "Ga", "Sb", "Sb", "Sb", "Al", "Sb", "Al", "Sb", "Sb", "Al", "Hf", "Sb", "Ga", "Ga", "Ga", "Al", "Sb", "Sb", "Sb", "Ga", "Hf", "Hf", "Hf", "Hf", "Ga", "Ga", "Ga", "Ga", "Hf", "Hf", "Hf", "Hf", "Hf", "Hf", "Hf", "Hf", "Ga", "Ga", "Ga", "Ga", "Hf", "Hf", "Hf", "Hf", "Hf", "Hf", "Hf", "Hf", "Ga", "Ga", "Ga", "Ga", "Hf", "Hf", "Hf", "Hf", "Hf", "Hf", "Hf", "Hf", "Ga", "Ga", "Ga", "Ga", "Hf", "Hf", "Hf", "Hf", "Hf", "Hf", "Hf", "Hf", "Ga", "Ga", "Ga", "Ga", "Hf", "Hf", "Hf", "Hf"], "cartesian_positions_angstrom": [[1.378, 5.351, -17.499], [-5.163, 6.912, -17.338], [-3.009, 2.3, -17.334], [-0.77, 10.02, -17.272], [-1.341, 4.469, -17.082], [3.087, 7.54, -17.02], [-3.44, 9.081, -17.009], [-7.814, 5.997, -16.896], [4.984, 5.6, -16.752], [-1.594, 7.133, -16.681], [0.519, 2.469, -16.618], [2.761, 10.174, -16.62], [3.001, 3.418, -15.472], [-3.551, 5.001, -15.287], [0.901, 8.086, -15.276], [2.564, 6.038, -15.093], [7.393, 6.465, -15.088], [-1.736, 2.956, -14.961], [-3.898, 7.65, -14.866], [0.043, 5.039, -14.814], [0.543, 10.681, -14.703], [-2.032, 9.609, -14.517], [-6.395, 6.685, -14.497], [4.396, 8.116, -14.507], [-1.453, 7.007, -13.945], [4.752, 5.305, -13.833], [0.667, 2.535, -13.78], [-5.855, 4.092, -13.748], [-2.076, 4.612, -12.772], [3.696, 2.928, -12.497], [1.509, 4.834, -12.422], [-4.501, 6.098, -12.395], [-0.857, 11.094, -12.43], [2.065, 8.127, -12.299], [-1.872, 1.443, -12.121], [-2.375, 8.265, -11.851], [-7.102, 7.238, -11.608], [4.315, 6.75, -11.561], [-4.342, 4.705, -9.949], [-2.105, 3.155, -9.932], [2.21, 9.32, -9.881], [0.012, 10.821, -9.832], [4.369, 4.668, -9.781], [0.073, 4.651, -9.756], [2.158, 3.034, -9.765], [-2.1, 9.336, -9.471], [-2.201, 1.587, -7.699], [2.173, 7.754, -7.681], [-4.37, 6.081, -7.659], [-0.009, 0.069, -7.632], [0.048, 6.172, -7.601], [4.329, 6.216, -7.56], [-6.486, 7.663, -7.592], [-2.197, 7.596, -7.526], [-4.358, 4.62, -5.448], [2.179, 9.228, -5.448], [0.0, 10.772, -5.448], [-2.179, 9.228, -5.448], [0.0, 4.62, -5.448], [-2.179, 3.076, -5.448], [4.358, 4.62, -5.448], [2.179, 3.076, -5.448], [-4.358, 6.152, -3.269], [2.179, 7.684, -3.269], [8.716, 6.152, -3.269], [-2.179, 7.684, -3.269], [0.0, 6.152, -3.269], [6.537, 7.684, -3.269], [4.358, 6.152, -3.269], [-6.537, 7.684, -3.269], [-4.358, 4.62, -1.09], [2.179, 9.228, -1.09], [0.0, 10.772, -1.09], [-2.179, 9.228, -1.09], [0.0, 4.62, -1.09], [-2.179, 3.076, -1.09], [4.358, 4.62, -1.09], [2.179, 3.076, -1.09], [-4.358, 6.152, 1.09], [2.179, 7.684, 1.09], [8.716, 6.152, 1.09], [-2.179, 7.684, 1.09], [0.0, 6.152, 1.09], [6.537, 7.684, 1.09], [4.358, 6.152, 1.09], [-6.537, 7.684, 1.09], [-4.358, 4.62, 3.269], [2.179, 9.228, 3.269], [0.0, 10.772, 3.269], [-2.179, 9.228, 3.269], [0.0, 4.62, 3.269], [-2.179, 3.076, 3.269], [4.358, 4.62, 3.269], [2.179, 3.076, 3.269], [-4.358, 6.152, 5.448], [2.179, 7.684, 5.448], [8.716, 6.152, 5.448], [-2.179, 7.684, 5.448], [0.0, 6.152, 5.448], [6.537, 7.684, 5.448], [4.358, 6.152, 5.448], [-6.537, 7.684, 5.448], [-4.316, 4.571, 7.573], [-0.012, 4.607, 7.551], [-0.003, 10.704, 7.594], [2.2, 3.107, 7.579], [-2.233, 9.229, 7.653], [2.207, 9.202, 7.679], [4.346, 4.683, 7.676], [-2.16, 3.001, 7.709], [0.043, 6.392, 9.494], [-6.504, 7.54, 9.609], [-4.303, 6.084, 9.736], [0.034, 12.205, 9.769], [-2.236, 7.732, 9.892], [4.251, 6.239, 9.876], [6.589, 7.603, 9.972], [2.157, 7.897, 10.038], [-0.045, 4.604, 11.393], [2.132, 3.104, 11.549], [-4.396, 4.186, 11.579], [-2.312, 9.496, 11.949], [0.089, 10.708, 12.027], [4.148, 4.798, 12.212], [-1.915, 2.878, 12.295], [2.271, 8.868, 12.974], [0.659, 6.556, 13.313], [7.744, 6.4, 13.68], [0.766, 2.349, 13.679], [-3.19, 4.536, 13.875], [3.353, 2.566, 13.832], [-6.18, 6.048, 14.623], [4.56, 7.752, 14.537], [-1.91, 9.099, 14.635], [0.299, 4.492, 15.026], [2.766, 5.613, 15.266], [-1.578, 2.501, 15.257], [0.544, 10.3, 15.375], [-3.776, 7.107, 15.568], [2.253, 8.328, 15.852], [4.53, 3.709, 15.907], [0.246, 0.635, 15.965], [-1.955, 5.18, 15.939], [6.363, 5.739, 16.166], [-0.223, 7.223, 16.126], [-4.628, 4.146, 16.29], [1.979, 2.689, 16.377], [-6.296, 6.094, 17.711], [4.586, 7.61, 17.628], [-1.946, 9.146, 17.69], [0.238, 4.559, 17.754], [1.966, 6.674, 17.811], [-0.226, 11.273, 17.885], [-2.402, 3.572, 17.858], [-4.558, 8.232, 17.967], [-0.555, 1.647, 18.361], [3.779, 4.737, 18.35], [1.628, 9.338, 18.357], [-2.745, 6.245, 18.381], [1.89, 2.529, 19.62], [-0.267, 7.147, 19.578], [6.249, 5.613, 19.55], [-4.649, 4.065, 19.603], [-4.952, 6.719, 20.105], [1.584, 5.182, 20.102], [-0.611, 9.797, 20.064], [-2.802, 2.095, 20.064], [-3.255, 8.873, 20.446], [3.266, 7.33, 20.389], [-7.622, 5.781, 20.424], [-1.091, 4.243, 20.41], [-0.605, 1.498, 21.778], [-2.748, 6.102, 21.796], [3.758, 4.584, 21.807], [1.585, 9.194, 21.804], [-5.416, 5.174, 22.119], [1.123, 3.64, 22.122], [-1.031, 8.244, 22.118], [5.47, 6.713, 22.099], [-5.725, 7.83, 22.562], [0.838, 6.301, 22.567], [-1.38, 10.901, 22.549], [-3.558, 3.226, 22.557], [-7.692, 5.646, 23.812], [-1.123, 4.124, 23.805], [-3.3, 8.73, 23.804], [3.233, 7.199, 23.87], [2.926, 9.863, 24.283], [0.734, 2.163, 24.219], [-1.383, 6.772, 24.242], [5.103, 5.237, 24.252], [-4.037, 5.825, 24.568], [2.446, 4.313, 24.635], [0.297, 8.918, 24.656], [6.789, 7.381, 24.581]]}}, {"contact_face": "(310)", "contact_strains_percent": [3.6, -6.9], "area_angstrom2": 107.2, "formula": "Al20Ga45Hf48Sb46", "electron_barrier_eV": 0.43, "hole_barrier_eV": 0.42, "interface_energy_J_per_m2": 0.65, "rough_electron_barriers_at_the_semiconductors_upper_and_lower_faces_from_the_field_in_its_middle_eV": [0.53, 0.32], "depth_of_the_deepest_atom_whose_bonding_differs_from_the_bulks_angstrom": 4.5, "k_mesh": [4, 4, 1], "largest_force_eV_per_angstrom": 0.088, "relaxation_settled": true, "thickest_mixed_layer_angstrom": 1.5, "contact_atoms": 72, "contact_atoms_over_3.6_angstrom_from_the_semiconductors": 38, "structure_from_the_learned_potential": {"lattice_angstrom": [[8.716, 6.152, 0.0], [-8.716, 6.152, 0.0], [2.971, 1.933, 35.921]], "species": ["Hf", "Hf", "Hf", "Hf", "Ga", "Ga", "Ga", "Ga", "Hf", "Hf", "Hf", "Hf", "Hf", "Hf", "Hf", "Ga", "Ga", "Hf", "Ga", "Ga", "Hf", "Sb", "Hf", "Hf", "Ga", "Sb", "Sb", "Al", "Sb", "Al", "Sb", "Sb", "Al", "Al", "Sb", "Sb", "Ga", "Ga", "Sb", "Sb", "Ga", "Ga", "Sb", "Sb", "Al", "Sb", "Al", "Sb", "Al", "Sb", "Al", "Ga", "Sb", "Ga", "Sb", "Ga", "Sb", "Ga", "Sb", "Sb", "Al", "Sb", "Al", "Sb", "Al", "Sb", "Al", "Ga", "Sb", "Ga", "Sb", "Ga", "Sb", "Ga", "Sb", "Sb", "Al", "Sb", "Al", "Sb", "Al", "Sb", "Al", "Ga", "Sb", "Ga", "Sb", "Ga", "Sb", "Ga", "Sb", "Al", "Al", "Sb", "Sb", "Al", "Sb", "Sb", "Al", "Sb", "Sb", "Ga", "Sb", "Hf", "Sb", "Ga", "Ga", "Sb", "Sb", "Sb", "Ga", "Hf", "Hf", "Hf", "Hf", "Ga", "Hf", "Ga", "Ga", "Hf", "Hf", "Ga", "Hf", "Hf", "Hf", "Hf", "Hf", "Ga", "Ga", "Ga", "Ga", "Hf", "Hf", "Hf", "Hf", "Hf", "Hf", "Hf", "Hf", "Ga", "Ga", "Ga", "Ga", "Hf", "Hf", "Hf", "Hf", "Hf", "Hf", "Hf", "Hf", "Ga", "Ga", "Ga", "Ga", "Hf", "Hf", "Hf", "Hf"], "cartesian_positions_angstrom": [[1.757, 10.715, -15.215], [6.043, 7.678, -15.091], [3.916, 5.093, -14.969], [-0.403, 8.138, -14.961], [-0.931, 5.438, -14.904], [-3.105, 7.105, -14.83], [-5.259, 8.559, -14.721], [1.25, 3.98, -14.712], [-3.615, 4.452, -14.511], [0.842, 1.322, -14.519], [3.076, 8.021, -14.396], [-1.291, 11.037, -14.387], [1.128, 6.114, -13.055], [-3.096, 9.209, -12.928], [-0.766, 3.666, -12.725], [0.944, 11.549, -12.712], [-1.35, 0.993, -12.735], [-5.057, 6.7, -12.671], [3.003, 10.188, -12.666], [-3.321, 2.625, -12.5], [4.823, 6.019, -12.38], [-1.839, 6.54, -12.421], [2.718, 3.66, -12.31], [0.225, 8.992, -12.153], [-1.48, 11.108, -11.525], [1.032, 1.509, -11.376], [2.75, 7.677, -11.312], [-2.326, 3.396, -10.139], [0.236, 4.824, -10.08], [-2.185, 8.69, -10.065], [-4.43, 5.122, -9.972], [4.526, 4.389, -9.936], [2.324, 9.555, -9.503], [2.156, 3.076, -9.456], [-0.182, 10.396, -9.338], [-2.209, 1.729, -7.853], [4.452, 6.136, -7.688], [0.025, 6.179, -7.664], [-2.192, 7.628, -7.623], [2.255, 7.668, -7.59], [-4.34, 6.144, -7.559], [8.594, 6.252, -7.564], [-6.55, 7.584, -7.461], [-4.358, 4.62, -5.448], [2.179, 9.228, -5.448], [0.0, 10.772, -5.448], [-2.179, 9.228, -5.448], [0.0, 4.62, -5.448], [-2.179, 3.076, -5.448], [4.358, 4.62, -5.448], [2.179, 3.076, -5.448], [-4.358, 6.152, -3.269], [2.179, 7.684, -3.269], [8.716, 6.152, -3.269], [-2.179, 7.684, -3.269], [0.0, 6.152, -3.269], [6.537, 7.684, -3.269], [4.358, 6.152, -3.269], [-6.537, 7.684, -3.269], [-4.358, 4.62, -1.09], [2.179, 9.228, -1.09], [0.0, 10.772, -1.09], [-2.179, 9.228, -1.09], [0.0, 4.62, -1.09], [-2.179, 3.076, -1.09], [4.358, 4.62, -1.09], [2.179, 3.076, -1.09], [-4.358, 6.152, 1.09], [2.179, 7.684, 1.09], [8.716, 6.152, 1.09], [-2.179, 7.684, 1.09], [0.0, 6.152, 1.09], [6.537, 7.684, 1.09], [4.358, 6.152, 1.09], [-6.537, 7.684, 1.09], [-4.358, 4.62, 3.269], [2.179, 9.228, 3.269], [0.0, 10.772, 3.269], [-2.179, 9.228, 3.269], [0.0, 4.62, 3.269], [-2.179, 3.076, 3.269], [4.358, 4.62, 3.269], [2.179, 3.076, 3.269], [-4.358, 6.152, 5.448], [2.179, 7.684, 5.448], [8.716, 6.152, 5.448], [-2.179, 7.684, 5.448], [0.0, 6.152, 5.448], [6.537, 7.684, 5.448], [4.358, 6.152, 5.448], [-6.537, 7.684, 5.448], [-2.32, 3.133, 7.502], [-2.18, 9.334, 7.522], [-0.038, 4.514, 7.567], [4.28, 4.621, 7.647], [2.215, 9.231, 7.674], [0.04, 10.831, 7.68], [-4.394, 4.751, 7.703], [2.136, 2.874, 7.774], [0.991, 0.976, 9.513], [-2.54, 7.812, 9.642], [0.359, 5.727, 9.875], [5.956, 8.141, 9.897], [-2.362, 4.955, 9.972], [2.226, 7.694, 9.98], [4.518, 5.837, 10.028], [-5.237, 8.196, 10.162], [-0.544, 10.354, 10.817], [-5.04, 5.045, 11.248], [2.306, 4.505, 11.252], [-0.554, 2.168, 11.468], [-3.562, 9.706, 11.928], [-0.605, 7.38, 11.92], [6.475, 6.264, 12.206], [1.886, 9.315, 12.358], [-0.624, 4.55, 12.388], [-7.624, 6.174, 12.466], [-4.975, 7.439, 12.648], [-2.787, 5.876, 12.653], [-3.219, 3.122, 12.641], [3.532, 6.702, 12.778], [1.625, 2.617, 12.85], [-1.002, 9.817, 13.523], [1.622, 4.92, 14.305], [-2.831, 7.908, 14.466], [-0.618, 2.445, 14.379], [-4.861, 5.37, 14.473], [3.4, 8.849, 14.605], [5.566, 7.382, 14.652], [7.775, 5.974, 14.736], [1.291, 10.537, 14.752], [5.053, 4.705, 14.823], [0.714, 7.772, 14.847], [-1.406, 5.26, 15.066], [2.931, 2.117, 15.211], [-7.561, 6.447, 16.565], [-3.148, 3.369, 16.461], [-0.942, 10.052, 16.644], [3.468, 6.932, 16.559], [-1.398, 7.39, 16.837], [2.926, 4.317, 16.799], [0.794, 5.911, 16.848], [-3.59, 9.007, 16.911], [-4.051, 6.318, 17.128], [0.264, 3.256, 17.095], [2.579, 9.87, 17.204], [6.836, 6.842, 17.24], [0.765, 8.042, 18.624], [5.106, 4.951, 18.672], [-1.356, 5.439, 18.765], [2.976, 2.348, 18.729], [-1.867, 2.8, 18.992], [-6.208, 5.844, 19.0], [0.334, 1.337, 19.064], [-4.002, 4.348, 19.03], [4.196, 7.874, 19.26], [-0.148, 11.006, 19.273], [2.085, 5.247, 19.335], [-2.274, 8.385, 19.362]]}, "structure_relaxed_in_r2scan": {"lattice_angstrom": [[8.716, 6.152, 0.0], [-8.716, 6.152, 0.0], [3.002, 1.956, 35.917]], "species": ["Hf", "Hf", "Hf", "Hf", "Ga", "Ga", "Ga", "Ga", "Hf", "Hf", "Hf", "Hf", "Hf", "Hf", "Hf", "Ga", "Ga", "Hf", "Ga", "Ga", "Hf", "Sb", "Hf", "Hf", "Ga", "Sb", "Sb", "Al", "Sb", "Al", "Sb", "Sb", "Al", "Al", "Sb", "Sb", "Ga", "Ga", "Sb", "Sb", "Ga", "Ga", "Sb", "Sb", "Al", "Sb", "Al", "Sb", "Al", "Sb", "Al", "Ga", "Sb", "Ga", "Sb", "Ga", "Sb", "Ga", "Sb", "Sb", "Al", "Sb", "Al", "Sb", "Al", "Sb", "Al", "Ga", "Sb", "Ga", "Sb", "Ga", "Sb", "Ga", "Sb", "Sb", "Al", "Sb", "Al", "Sb", "Al", "Sb", "Al", "Ga", "Sb", "Ga", "Sb", "Ga", "Sb", "Ga", "Sb", "Al", "Al", "Sb", "Sb", "Al", "Sb", "Sb", "Al", "Sb", "Sb", "Ga", "Sb", "Hf", "Sb", "Ga", "Ga", "Sb", "Sb", "Sb", "Ga", "Hf", "Hf", "Hf", "Hf", "Ga", "Hf", "Ga", "Ga", "Hf", "Hf", "Ga", "Hf", "Hf", "Hf", "Hf", "Hf", "Ga", "Ga", "Ga", "Ga", "Hf", "Hf", "Hf", "Hf", "Hf", "Hf", "Hf", "Hf", "Ga", "Ga", "Ga", "Ga", "Hf", "Hf", "Hf", "Hf", "Hf", "Hf", "Hf", "Hf", "Ga", "Ga", "Ga", "Ga", "Hf", "Hf", "Hf", "Hf"], "cartesian_positions_angstrom": [[1.676, 10.724, -15.232], [6.023, 7.666, -15.12], [3.896, 5.058, -14.926], [-0.412, 8.128, -14.955], [-0.93, 5.429, -14.892], [-3.124, 7.075, -14.827], [-5.288, 8.518, -14.714], [1.24, 3.954, -14.708], [-3.574, 4.424, -14.504], [0.82, 1.31, -14.515], [3.05, 7.984, -14.396], [-1.33, 11.025, -14.391], [1.17, 6.102, -13.055], [-3.121, 9.198, -12.964], [-0.773, 3.654, -12.745], [0.929, 11.524, -12.712], [-1.392, 0.979, -12.75], [-5.1, 6.671, -12.614], [3.0, 10.158, -12.725], [-3.32, 2.626, -12.491], [4.782, 6.048, -12.35], [-1.817, 6.567, -12.426], [2.695, 3.594, -12.312], [0.224, 8.971, -12.165], [-1.502, 11.105, -11.529], [0.993, 1.493, -11.354], [2.711, 7.677, -11.283], [-2.293, 3.411, -10.144], [0.299, 4.84, -10.111], [-2.118, 8.73, -10.045], [-4.412, 5.126, -9.95], [4.552, 4.345, -9.968], [2.352, 9.556, -9.494], [2.191, 3.073, -9.47], [-0.139, 10.458, -9.366], [-2.208, 1.729, -7.858], [4.45, 6.133, -7.702], [0.024, 6.165, -7.676], [-2.181, 7.624, -7.618], [2.243, 7.667, -7.583], [-4.33, 6.151, -7.555], [8.612, 6.272, -7.547], [-6.534, 7.595, -7.467], [-4.358, 4.62, -5.448], [2.179, 9.228, -5.448], [0.0, 10.772, -5.448], [-2.179, 9.228, -5.448], [0.0, 4.62, -5.448], [-2.179, 3.076, -5.448], [4.358, 4.62, -5.448], [2.179, 3.076, -5.448], [-4.358, 6.152, -3.269], [2.179, 7.684, -3.269], [8.716, 6.152, -3.269], [-2.179, 7.684, -3.269], [0.0, 6.152, -3.269], [6.537, 7.684, -3.269], [4.358, 6.152, -3.269], [-6.537, 7.684, -3.269], [-4.358, 4.62, -1.09], [2.179, 9.228, -1.09], [0.0, 10.772, -1.09], [-2.179, 9.228, -1.09], [0.0, 4.62, -1.09], [-2.179, 3.076, -1.09], [4.358, 4.62, -1.09], [2.179, 3.076, -1.09], [-4.358, 6.152, 1.09], [2.179, 7.684, 1.09], [8.716, 6.152, 1.09], [-2.179, 7.684, 1.09], [0.0, 6.152, 1.09], [6.537, 7.684, 1.09], [4.358, 6.152, 1.09], [-6.537, 7.684, 1.09], [-4.358, 4.62, 3.269], [2.179, 9.228, 3.269], [0.0, 10.772, 3.269], [-2.179, 9.228, 3.269], [0.0, 4.62, 3.269], [-2.179, 3.076, 3.269], [4.358, 4.62, 3.269], [2.179, 3.076, 3.269], [-4.358, 6.152, 5.448], [2.179, 7.684, 5.448], [8.716, 6.152, 5.448], [-2.179, 7.684, 5.448], [0.0, 6.152, 5.448], [6.537, 7.684, 5.448], [4.358, 6.152, 5.448], [-6.537, 7.684, 5.448], [-2.338, 3.149, 7.496], [-2.2, 9.321, 7.509], [-0.069, 4.564, 7.572], [4.27, 4.618, 7.655], [2.225, 9.226, 7.667], [0.02, 10.782, 7.622], [-4.403, 4.762, 7.694], [2.082, 2.924, 7.768], [1.0, 1.045, 9.505], [-2.505, 7.771, 9.609], [0.381, 5.706, 9.902], [5.937, 8.158, 9.923], [-2.379, 4.921, 9.986], [2.215, 7.704, 9.979], [4.581, 5.833, 10.039], [-5.239, 8.087, 10.285], [-0.545, 10.363, 10.805], [-5.036, 5.058, 11.28], [2.343, 4.512, 11.245], [-0.579, 2.207, 11.47], [-3.504, 9.695, 11.875], [-0.583, 7.416, 11.918], [6.49, 6.29, 12.246], [1.872, 9.332, 12.364], [-0.634, 4.539, 12.408], [-7.599, 6.197, 12.515], [-4.942, 7.467, 12.728], [-2.759, 5.908, 12.64], [-3.248, 3.143, 12.69], [3.537, 6.725, 12.76], [1.648, 2.638, 12.855], [-0.99, 9.814, 13.516], [1.633, 4.925, 14.289], [-2.817, 7.893, 14.481], [-0.588, 2.423, 14.39], [-4.846, 5.382, 14.493], [3.377, 8.853, 14.616], [5.564, 7.37, 14.674], [7.766, 5.971, 14.745], [1.297, 10.533, 14.775], [5.05, 4.692, 14.78], [0.701, 7.777, 14.83], [-1.387, 5.256, 15.068], [2.918, 2.103, 15.256], [-7.575, 6.434, 16.582], [-3.177, 3.374, 16.46], [-0.937, 10.068, 16.626], [3.455, 6.939, 16.576], [-1.39, 7.394, 16.851], [2.933, 4.322, 16.809], [0.801, 5.896, 16.837], [-3.587, 9.008, 16.916], [-4.034, 6.313, 17.137], [0.267, 3.234, 17.075], [2.593, 9.87, 17.235], [6.849, 6.83, 17.26], [0.776, 8.041, 18.618], [5.102, 4.949, 18.682], [-1.323, 5.438, 18.774], [2.979, 2.371, 18.76], [-1.866, 2.796, 19.007], [-6.21, 5.855, 19.003], [0.338, 1.333, 19.067], [-3.979, 4.353, 19.05], [4.21, 7.876, 19.247], [-0.15, 10.991, 19.278], [2.096, 5.274, 19.334], [-2.236, 8.378, 19.362]]}}], "notes_on_the_results": {"notes": ["the chemical potentials given are in the middle of the range that the two crystals allow; the search could add or remove atoms at those, as if from a reservoir, and the interface energy includes what that gained; had the two crystals been their only source, with pure elements left over, the same cells would give about 0.8 J/m², or less if those elements reacted in turn", "in 1 of its 3 cells the two crystals have mixed, so the interface isn't abrupt: the barrier there is that of the mixed layer found, and not of the contact's own crystal and face, and the interface energy includes the heat of that reaction, as far as this thin cell and short search let it go"]}, "run_times": ["structure search with the learned potential PET-MAD, 3 runs (159 to 195 atoms): 1,115 to 1,286 s each on 16 vCPUs (AMD EPYC).", "r²SCAN relaxation in our DFT code, 2 runs (174 to 195 atoms): 200 to 746 s each on 60 vCPUs (AMD EPYC).", "r²SCAN single point in our DFT code (174 atoms): 480 s on 60 vCPUs (AMD EPYC).", "r²SCAN single point in our DFT code, 2 runs (159 to 195 atoms): 245 to 425 s each on 60 vCPUs (AMD EPYC).", "r²SCAN relaxation in our DFT code (159 atoms): 251 s on 16 vCPUs (AMD EPYC)."]}